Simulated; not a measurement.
{"formula": "VCrRh2", "space_group": "P4/mmm", "property": "plasma frequency and Fermi velocity", "method": {"name": "r²SCAN", "program": "The DFT code and BoltzTraP2 26.3.1", "known_error": "In our tests on 28 metals, its plasma frequencies missed the measured ones by 13% in the median and were mostly too high, most of all in the magnets Fe and FeSn, at 1.7 and 2.6 times the measured."}, "notes": ["BoltzTraP2 interpolated the bands from 183 irreducible k-points. The sums over the Fermi surface are at 300 K, without spin–orbit coupling. The plasma frequency is Drude's, unscreened. All electrons are taken to have one mean free path λ, which isn't calculated. Correlations that make electrons heavier are left out.", "These are the figures of the magnetic order that is given, and can change much with that order.", "The remaining notes are on the crystal's structure and ground state.", "r²SCAN puts the magnetic metals Cr, Fe and Co too low in energy beside many of their compounds, so one that has been made can seem unstable, most of all where that element is among its competing phases.", "r²SCAN can give a metal moments that are too large, or that the real one lacks, and can choose the wrong order."], "values": {"plasma_frequency_eV": 4.21, "rms_fermi_velocity_1e5_m_per_s": 3.79, "resistivity_times_mean_free_path_1e-16_ohm_m2": 11.3, "lowest_plasma_frequency_eV": 4.09, "highest_plasma_frequency_eV": 4.45, "resistivity_times_mean_free_path_along_best_axis_1e-16_ohm_m2": 10.7, "resistivity_times_mean_free_path_along_worst_axis_1e-16_ohm_m2": 11.7}, "structure": {"cell": {"a": 3.875, "c": 3.584}, "sites": [["V", "1a", 0, 0, 0], ["Cr", "1c", 0.5, 0.5, 0], ["Rh", "2e", 0, 0.5, 0.5]], "relaxed_in": "r²SCAN", "starting_structure": "a calculated one from the Alexandria database"}, "ground_state": {"method": "r²SCAN", "program": "dft", "energy_above_hull_meV_per_atom": 47, "magnetic_order": "antiferromagnetic"}, "notes_on_the_results": {"notes": ["The plasma frequency is 4.09 eV in the ab plane and 4.45 along c, with a root mean square of 4.21. On their own k-mesh, these sums have 0.64 states per eV and atom at the Fermi level.", "The resistivity times λ is 11.7 × 10⁻¹⁶ Ω m² in the ab plane and 10.7 along c, with a harmonic mean of 11.3."]}, "run_times": {"this_property": ["r²SCAN single point with band energies, 3 runs (8 atoms, 10×10×10 k-mesh, spin-polarised): from 7 s (bands at 75 k-points) to 23 s (bands at 320 k-points) on 16 vCPUs (AMD EPYC), summing to 40 s.", "BoltzTraP2, band interpolation and Boltzmann transport, 2 runs (8 atoms): 13 s (24 bands, 75 irreducible k-points) and 13 s (26 bands, 183 irreducible k-points) on 4 vCPUs (AMD EPYC).", "Together these used 12 vCPU-minutes."]}}